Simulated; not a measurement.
{"material": "amorphous Sn₄₂Ga₃₈Zn₂₀ oxide", "family": "amorphous oxide semiconductors", "design": {"base": "Sn", "second": "Ga", "second_percent": 38, "third": "Zn", "third_percent": 20, "fourth": null, "fourth_percent": 0}, "nominal_atomic_percent": {"Ga": 14.56, "O": 61.69, "Sn": 16.09, "Zn": 7.66}, "method": "One cell of this glass, which learned potentials quenched from the melt and DFT then relaxed. One cell's values scatter about the glass's. Springs kept the hot anions from pairing. So fast a quench leaves more disorder than a real glass has, and the composition may really crystallise or unmix. VASP then calculated the cells in r²SCAN+rVV10 at one k-point, without spin. A cell counts as relaxed if no force is over 0.15 eV/Å. A learned potential proposes how the ions follow a strain or a field, and directions in which it slides are pinned. That can leave one cell's modulus a fifth too high. The moduli are Voigt's averages, an upper bound. Neighbours are counted within 1.32 times the cation's usual distance to its three nearest anions, and their means are over the cations. The mean bond length averages each kind of bond's median. The formation energy is from the elements' crystals and molecules, whose runs had their own cutoff and k-meshes, with no correction. The electrons' responses are plain r²SCAN's. ε∞ is from our DFT code, by perturbation theory on a 3×3×3 mesh, with the cells as VASP had relaxed them. The ions' part of κ is VASP's, with Born charges from a finite field at one k-point. The spectrum is VASP's, of independent electrons on a 3×3×3 mesh, with the empty bands raised by HSE06's shift. Tauc's line is fitted where α is 30,000 to 200,000 per cm, and no gap is given where it ends well below the cells' lowest transitions. The index is at 633 nm, from our DFT code's ε∞, with that spectrum's dispersion.", "check_against_measurements": {"summary": "Against measurements on dense films and bulk glasses of oxides and oxynitrides, this method's mean error, and its root-mean-square error in a change, were: density 1% low and 5% (45 cases); Young's modulus 18% low and 21% (29 cases); index 1% high and 3% (34 cases); dielectric constant κ 3% low and 37% (76 cases); Tauc gap 13% low and 23% (31 cases, and 1 with no value). Over amorphous materials of all sorts, they were 1% high and 2% for 50 bond lengths, and 1% high and 13% for 53 coordination numbers. No formation energy or thermal conductivity was compared. Those cases had ε∞ from VASP's finite field at one k-point, so the index and κ with our DFT code's ε∞ haven't been compared with measurements.", "properties": {"density": {"bar": "met", "least_change_taken_as_resolved": "12%"}, "Young's modulus": {"bar": "missed, with an error in a change of 21% (23% among films), against a bar of 11% and 64% for predicting no change", "least_change_taken_as_resolved": "26%"}, "refractive index": {"bar": "missed, with an error in a change of 4.1% among films, against a bar of 3.5% and 19% for predicting no change", "least_change_taken_as_resolved": "7%"}, "dielectric constant κ": {"bar": "missed, with an error in a change of 37% (45% among films), against a bar of 15% and 90% for predicting no change", "least_change_taken_as_resolved": "57%"}, "mean bond length": {"bar": "missed, with an error in a change of 2.7% among films, against a bar of 2% and 22% for predicting no change", "least_change_taken_as_resolved": "4%"}, "mean coordination number": {"bar": "missed, with an error in a change of 13% (15% among films), against a bar of 10% and 69% for predicting no change", "least_change_taken_as_resolved": "17%"}}}, "atoms_in_the_cell": {"Ga": 14, "O": 60, "Sn": 16, "Zn": 7}, "density_g_per_cm3": 6.042, "youngs_modulus_gpa": 138.309, "mean_coordination": 5.108, "mean_bond_length_angstrom": 1.996, "formation_energy_ev_per_atom": -1.823, "static_dielectric_constant": 12.721, "refractive_index": 2.056, "bulk_modulus_gpa": 121.703, "shear_modulus_gpa": 52.766, "electronic_dielectric_constant": 4.053, "hse06_gap_between_levels_at_gamma_ev": 2.718, "failures": [], "structure_from_the_learned_potential": {"cubic_cell_side_angstrom": 10.585, "positions_angstrom": {"Ga": [[9.609, 4.757, 5.67], [6.372, 9.656, 7.702], [4.261, 5.53, 9.429], [3.613, 9.908, 9.419], [7.026, 6.919, 8.86], [2.969, 1.065, 6.865], [4.137, 3.442, 4.662], [9.022, 6.861, 0.504], [7.13, 2.875, 5.329], [5.575, 4.947, 6.547], [9.008, 7.385, 3.472], [0.497, 4.189, 10.341], [8.901, 1.644, 10.326], [7.439, 7.538, 5.734]], "O": [[8.737, 3.455, 4.639], [3.555, 9.943, 6.119], [7.409, 2.905, 2.271], [5.924, 8.95, 5.116], [10.189, 7.956, 9.8], [8.597, 5.913, 9.149], [3.132, 3.82, 3.212], [4.779, 8.793, 8.295], [3.187, 6.421, 0.096], [2.069, 8.771, 9.291], [8.727, 6.176, 6.482], [0.225, 3.377, 3.164], [7.32, 2.718, 9.684], [2.806, 7.279, 5.193], [7.482, 8.2, 7.574], [8.119, 5.608, 1.473], [1.796, 8.682, 1.493], [6.033, 0.578, 6.805], [9.687, 3.186, 0.566], [0.849, 5.176, 5.808], [0.821, 5.552, 8.606], [7.737, 0.663, 0.836], [0.166, 5.842, 0.565], [4.701, 9.615, 0.409], [9.729, 5.686, 3.794], [7.223, 6.864, 3.889], [10.314, 0.913, 5.829], [6.662, 3.456, 7.065], [9.459, 0.595, 3.012], [2.15, 3.769, 0.746], [9.5, 0.894, 8.688], [3.814, 4.566, 6.082], [1.932, 0.754, 2.553], [1.88, 2.733, 6.689], [2.573, 0.476, 10.563], [5.297, 0.953, 3.017], [5.022, 4.772, 0.518], [7.149, 1.143, 4.725], [3.922, 1.759, 5.338], [9.542, 3.629, 7.271], [4.338, 6.818, 2.745], [5.691, 6.742, 6.158], [10.516, 8.695, 7.351], [1.899, 6.2, 2.594], [1.034, 2.792, 9.233], [4.021, 1.178, 8.491], [1.47, 0.443, 7.872], [9.537, 8.157, 1.885], [3.301, 6.426, 7.887], [6.866, 9.386, 2.334], [4.501, 2.051, 0.698], [6.814, 10.55, 9.197], [10.357, 0.037, 0.299], [7.294, 7.769, 10.479], [4.002, 9.369, 3.217], [3.468, 3.975, 8.781], [0.807, 9.061, 3.897], [8.859, 8.509, 4.938], [5.885, 5.56, 8.531], [5.868, 4.047, 4.691]], "Sn": [[9.991, 6.862, 7.952], [3.517, 5.215, 1.757], [9.008, 4.153, 2.426], [0.307, 9.882, 9.055], [7.442, 0.911, 2.781], [0.14, 2.007, 7.477], [2.988, 2.367, 9.913], [5.737, 8.04, 3.3], [3.781, 0.349, 1.738], [2.48, 7.995, 3.389], [1.455, 7.331, 0.036], [3.957, 7.888, 6.635], [5.146, 0.216, 4.986], [6.712, 9.609, 0.317], [2.207, 4.725, 7.263], [0.24, 9.939, 2.13]], "Zn": [[10.136, 1.916, 4.29], [1.13, 5.093, 3.904], [10.353, 9.57, 5.554], [6.087, 1.777, 8.395], [1.753, 2.612, 2.296], [6.175, 3.218, 0.721], [8.03, 4.065, 8.474]]}}, "structure_relaxed_by_dft": {"cubic_cell_side_angstrom": 10.567, "positions_angstrom": {"Ga": [[9.588, 4.749, 5.647], [6.365, 9.642, 7.684], [4.255, 5.52, 9.411], [3.604, 9.894, 9.395], [7.006, 6.913, 8.845], [2.957, 1.057, 6.839], [4.144, 3.434, 4.638], [8.999, 6.852, 0.503], [7.131, 2.847, 5.339], [5.567, 4.937, 6.538], [9.0, 7.378, 3.462], [0.491, 4.199, 10.311], [8.899, 1.637, 10.313], [7.426, 7.525, 5.724]], "O": [[8.729, 3.434, 4.621], [3.55, 9.906, 6.105], [7.4, 2.897, 2.275], [5.924, 8.935, 5.1], [10.158, 7.954, 9.772], [8.587, 5.911, 9.142], [3.134, 3.813, 3.189], [4.779, 8.764, 8.291], [3.184, 6.421, 0.097], [2.063, 8.754, 9.262], [8.684, 6.15, 6.474], [0.245, 3.386, 3.156], [7.314, 2.717, 9.68], [2.769, 7.266, 5.196], [7.495, 8.189, 7.566], [8.092, 5.601, 1.489], [1.799, 8.675, 1.483], [6.006, 0.588, 6.794], [9.676, 3.187, 0.572], [0.843, 5.192, 5.816], [0.815, 5.538, 8.608], [7.721, 0.662, 0.839], [0.156, 5.848, 0.58], [4.692, 9.603, 0.414], [9.725, 5.681, 3.794], [7.212, 6.838, 3.881], [10.291, 0.917, 5.818], [6.649, 3.431, 7.068], [9.451, 0.603, 3.004], [2.153, 3.783, 0.726], [9.467, 0.882, 8.656], [3.803, 4.554, 6.061], [1.924, 0.755, 2.567], [1.866, 2.73, 6.661], [2.551, 0.474, 10.558], [5.291, 0.95, 3.01], [5.029, 4.773, 0.511], [7.146, 1.11, 4.726], [3.898, 1.745, 5.305], [9.516, 3.62, 7.257], [4.341, 6.782, 2.763], [5.666, 6.74, 6.148], [10.509, 8.67, 7.324], [1.896, 6.196, 2.581], [1.025, 2.781, 9.21], [4.005, 1.16, 8.48], [1.465, 0.436, 7.856], [9.514, 8.166, 1.873], [3.28, 6.416, 7.88], [6.858, 9.366, 2.337], [4.485, 2.052, 0.703], [6.806, 10.531, 9.186], [10.336, 0.053, 0.291], [7.265, 7.749, 10.476], [3.99, 9.346, 3.21], [3.467, 3.956, 8.756], [0.799, 9.042, 3.891], [8.842, 8.501, 4.932], [5.88, 5.539, 8.502], [5.881, 4.039, 4.682]], "Sn": [[9.972, 6.844, 7.924], [3.522, 5.21, 1.749], [8.993, 4.148, 2.434], [0.295, 9.861, 9.031], [7.437, 0.909, 2.781], [0.132, 2.004, 7.462], [2.975, 2.358, 9.894], [5.733, 8.018, 3.292], [3.767, 0.349, 1.739], [2.468, 7.981, 3.386], [1.45, 7.325, 0.032], [3.941, 7.871, 6.628], [5.139, 0.212, 4.974], [6.699, 9.593, 0.324], [2.205, 4.71, 7.252], [0.241, 9.931, 2.123]], "Zn": [[10.162, 1.917, 4.273], [1.152, 5.088, 3.91], [10.332, 9.562, 5.543], [6.086, 1.781, 8.393], [1.753, 2.615, 2.272], [6.175, 3.216, 0.726], [8.013, 4.065, 8.472]]}}, "run_times": ["r²SCAN response to a field in our DFT code, 4 runs (97 to 104 atoms): 25 to 30 s each on one H100."]}